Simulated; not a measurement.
{"formula": "AgInTeSe", "space_group": "Cc", "property": "second-order optical susceptibility", "method": {"name": "r²SCAN perturbation theory to third order, for the electrons at low frequency with the ions held, on the structure from r²SCAN+rVV10", "program": "The DFT code, with our own scripts for the figures over directions", "known_error": "The error of these figures isn't known, since our tests against measurement counted no such run."}, "notes": ["The response has local fields but no excitons, and keeps r²SCAN's own gap, which is about 0.5 eV on its k-mesh, though a mesh can miss the band edges.", "The values leave out spin–orbit coupling.", "The remaining notes are on the crystal's structure and ground state.", "r²SCAN+rVV10 puts Cu's and Ag's filled d levels too high, so such a compound's gap is typically 0.6 to 1.1 eV too narrow, and can close.", "With spin–orbit coupling a gap in r²SCAN+rVV10 is usually too narrow, so it needn't be nearer the real one than the gap without."], "caution": "Some of these results are doubtful; see the notes after them.", "structure": {"cell": {"a": 8.888, "b": 8.899, "c": 7.527, "beta": 125.23}, "sites": [["Ag", "4a", 0, 0.1396, 0], ["In", "4a", 0.0198, 0.383, 0.4984], ["Te", "4a", 0.135, 0.1214, 0.7482], ["Se", "4a", 0.1362, 0.3796, 0.2495]], "relaxed_in": "r²SCAN+rVV10", "starting_structure": "a calculated one from the Open Quantum Materials Database"}, "values": {"powder_d_pm_per_V": null, "largest_d_with_pump_and_harmonic_polarised_alike_pm_per_V": null}, "ground_state": {"method": "r²SCAN+rVV10", "program": "dft", "energy_above_hull_meV_per_atom": 7, "magnetic_order": "none"}, "notes_on_the_results": {"notes": ["This run failed a check, so its figures are only in these notes, as calculated, and aren't given as values. In r²SCAN+rVV10 the least direct gap is only 0.44 eV, under our limit of 0.7 eV, below which a response of third order depends strongly on the gap, and may not be converged.", "d = χ⁽²⁾/2 in pm/V, with x along a, y along b and z normal to both: d₃₂ = +128, d₃₁ = −117, d₁₃ = −25.0, d₁₂ = −8.89, d₃₃ = +6.63, d₁₁ = −0.03, and symmetry gives the rest.", "Kurtz and Perry's root mean square over orientations, as for a powder, is 105 pm/V. With the pump and its harmonic polarised alike, d reaches 155 pm/V, at θ = 52° from z and φ = 0° from x.", "The electrons' refractive index at low frequency is 3.004 for light polarised at θ = 78° from z and φ = 0° from x; 3.012 along b; 3.071 at θ = 12° from z and φ = 180° from x (x lies along a, and z is normal to a and b). Miller's ratio, the powder's d over the cube of the mean susceptibility of 8.18, is 0.192 pm/V. The run bounds its own numerical error at 0.29 pm/V in an entry of d."]}, "run_times": {"this_property": ["r²SCAN DFPT Raman tensors and χ⁽²⁾ with their ground state (8 atoms, 48 k-points, 294-point k-mesh for the density and further k-points of its own for the field's response): 32 min on 16 vCPUs (AMD EPYC)."]}}